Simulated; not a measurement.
{"formula": "BaSr4S5", "space_group": "Immm", "property": "relaxed structure and formation energy", "method": {"name": "r²SCAN+rVV10", "program": "dft", "known_error": "On compounds with a large volume per atom in our tests, it missed measured formation enthalpies by 0.06 eV per atom and volumes by 1.7% on average. Its competing phases and elements may have used one too. Put on one zero, their energies agreed within 0.13 meV per atom in nine of ten, but about one magnetic run in fifty ended in another state."}, "notes": ["A learned potential took the relaxation's first steps, and DFT finished it. No distortion of lower symmetry was looked for, except any that an order of spins or orbitals brings, so the crystal may be unstable against one.", "The hull is built from a list of measured and predicted phases of these elements, in the same method. Most of those were relaxed by a learned potential and then loosely by DFT, which in a few left the potential's cell as it was.", "A label such as Sr1 counts that element's sites, in the structure's order.", "The formation energy is relative to bcc Ba, fcc Sr (ferromagnetic in r²SCAN+rVV10, unlike the real metal; the moments lower that metal by about 8 meV per Sr atom) and orthorhombic S₈.", "Our list of phases has no other structure of this formula, so none was compared.", "The gap in r²SCAN+rVV10 is typically 20 to 30% too narrow, by our tests."], "structure": {"cell": {"a": 4.301, "b": 6.108, "c": 21.57}, "sites": [["Ba", "2a", 0, 0, 0], ["Sr", "4i", 0, 0, 0.2023], ["Sr", "4i", 0, 0, 0.3983], ["S", "2d", 0.5, 0, 0.5], ["S", "4j", 0.5, 0, 0.106], ["S", "4j", 0.5, 0, 0.3007]], "relaxed_in": "r²SCAN+rVV10", "before_relaxation": {"source": "a calculated one from the Alexandria database", "space_group": "Immm", "cell": {"a": 4.339, "b": 6.161, "c": 21.748}, "sites": [["Ba", "2a", 0, 0, 0], ["Sr", "4i", 0, 0, 0.2023], ["Sr", "4i", 0, 0, 0.3981], ["S", "2d", 0.5, 0, 0.5], ["S", "4j", 0.5, 0, 0.1062], ["S", "4j", 0.5, 0, 0.3008]]}}, "values": {"formation_energy_eV_per_atom": -2.467, "energy_above_hull_meV_per_atom": 14, "cohesive_energy_eV_per_atom": 5.01, "band_gap_eV": 2.73, "gap_is_direct": false, "least_direct_gap_eV": 2.85, "density_g_per_cm3": 3.8, "volume_Å3_per_atom": 28.33, "magnetic_order": "none", "dimensions_of_bonding": 3, "is_polar": false, "nearest_neighbours_Å": {"Sr–S": 2.99, "Ba–S": 3.05}, "neighbours": {"Ba": "6 S (2 at 3.05 and 4 at 3.14 Å) [BaS₆ octahedron, angles 86 to 94°]", "Sr1": "6 S (2 at 2.99, 2 at 3.02 and 2 at 3.05 Å) [SrS₆ octahedron]", "Sr2": "6 S (2 at 3.01, 2 at 3.06 and 2 at 3.07 Å) [SrS₆ octahedron]", "S1": "2 Ba at 3.05 Å and 4 Sr at 3.07 Å", "S2": "4 Sr (2 at 2.99 and 2 at 3.06 Å) and 2 Ba at 3.14 Å", "S3": "6 Sr (2 at 3.01, 2 at 3.02 and 2 at 3.05 Å)"}, "lowest_mixture_of_other_formulas": [{"formula": "SrS", "space_group": "Fm-3m", "share_of_atoms": 0.8, "formation_energy_eV_per_atom": -2.489, "structure_is_from": "the Materials Project"}, {"formula": "BaS", "space_group": "Fm-3m", "share_of_atoms": 0.2, "formation_energy_eV_per_atom": -2.448, "structure_is_from": "the Materials Project"}], "energy_above_that_mixture_meV_per_atom": 14}, "notes_on_the_results": {"notes": ["Through its 6 S, Ba shares edges with 2 Ba and 10 Sr, and corners with 2 Ba (Ba–S–Ba 180°) and 4 Sr. Through its 6 S, Sr1 shares edges with 1 Ba and 11 Sr, and corners with 2 Ba and 4 Sr (Sr–S–Sr 178 to 180°). Through its 6 S, Sr2 shares edges with 4 Ba and 8 Sr, and corners with 6 Sr (Sr–S–Sr 177 to 180°).", "The relaxed crystal is itself among the listed phases, one from Alexandria.", "No moments survive from a start with parallel spins.", "The band gap is indirect, from Γ to the zone-boundary point k = (0.5, 0, 0.5). The least direct gap lies at the zone-boundary point k = (0, 0, 1). Here k is in the reciprocal axes of the conventional cell."]}, "run_times": {"relaxation_and_ground_state": ["The learned potential PET-MAD, first guess at the structure, which DFT may not use (10 atoms): 19 s on 4 vCPUs (AMD EPYC).", "r²SCAN+rVV10 single point, 2 runs (10 atoms): 11 s (36 k-points, spin-polarised) and 15 s (200 k-points) on 4 vCPUs (AMD EPYC).", "r²SCAN+rVV10 relaxation (10 atoms, 36 k-points, 5 steps): 15 s on 4 vCPUs (AMD EPYC).", "r²SCAN+rVV10 single point with band energies (10 atoms, 36 k-points, bands at 60 k-points): 8 s on 16 vCPUs (AMD EPYC).", "r²SCAN+rVV10 single point with band energies (10 atoms, 36 k-points, bands at 13 k-points): 9 s on 4 vCPUs (AMD EPYC).", "Together these used 6.7 vCPU-minutes."]}}